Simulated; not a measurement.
{"film": "amorphous In–Ga–Zn oxide (In:Ga:Zn = 1:1:4)", "defect": "one added H", "method": "Plane-wave PAW DFT in VASP 6.6.1, with the potentials In_d, Ga_d_GW, Zn, O and H, at 450 eV, in a periodic amorphous cell of about 72 metal atoms, made self-consistent at the one k-point (¼, ¼, ¼). Each run begins with a rough one in PBEsol, which in a charged cell gives a BRMIX warning, as it starts from neutral atoms. Every run is a single point at a structure that r²SCAN relaxed in our DFT code, in a cell that a learned potential had quenched. A defect's structure is a minimum from a search about one site. It needn't be the lowest there, nor its charge the stable one. The cell has one defect for about 100 O, and a uniform background cancels any charge. Its O are matched to the perfect film's by the least movement, which also names any vacant site, and a distance from the defect is from the nearest of that site and its H. r²SCAN and LAK are meta-GGAs, and HSE06 is a screened hybrid. A shift is a core electron's binding energy, as XPS sees it, less its element's mean in the perfect cell. An initial-state shift has no hole, and is that of the depth of r²SCAN's 1s level, for the metals too. A shift with the hole comes from the cost in total energy of taking an electron from one atom's O 1s, In 3d, Ga 2p or Zn 2p shell and out of the cell, while the valence electrons relax, without spin, and the atoms and the other core electrons are held. That cost less the 1s level's depth is set against its mean over eight O, or two atoms of that metal, drawn at random from the perfect cell, and the difference is added to the initial-state shift. A defect's cell is aligned with the perfect one on the levels of the half of the atoms that lie furthest from the defect. The atoms described are any hydroxyl's O, the nearest metal to any H on metal and, where electrons are trapped, the nearby metal or pair of metals whose spheres gain most s electrons in r²SCAN. Beside an H, those must also match the metals that hold the electrons in our DFT code. If that leaves no O or no metal, the most changed one is added, which is that within 4 Å whose 1s level the defect moves most, up or down. In, Ga and Zn count as bonded to O within 2.65, 2.35 and 2.5 Å, and to H within 2.45, 2.2 and 2.25, and H to O within 1.3.", "film's_making": "The film is modelled by 6 cubic, periodic and stoichiometric cells of 156 atoms, with no surface and no hydrogen of their own. A learned potential cooled each from a melt, at 10 K/ps from 1,900 to 700 K, at no pressure. 2 more of this film's cells were dropped for beginning to crystallise. r²SCAN relaxed the cells to zero pressure, though a cube keeps a shear stress of about 1 GPa, and aged them: it put a vacancy (neutral, and +2) or a proton at each O, or a hydride beside each metal atom, relaxed, undid that and relaxed again, and kept any form that was over 0.04 eV lower with no O–O or metal–metal bond. A wider search can still find lower ones. A sputtered or ALD film isn't made so, and its structure may differ.", "known_errors": "An initial-state shift can have the wrong sign beside a defect: in our first 450 or so defects, r²SCAN's hole added 0.4 to 1.0 eV at a hydroxyl, and took 0.3 to 1.0 eV from a metal with trapped electrons, 0.2 ± 0.1 from a hydride's metal and 0.1 ± 0.2 from an O beside a vacancy. Beside a charged defect that was alone, with no free carriers, the shifts would be roughly 0.2 eV higher for each positive charge and lower for each negative one, which can be 100% of them, and that isn't added. The few drawn atoms leave the zero of the shifts with a hole unsure by about 0.04 eV, or 8% of a shift of 0.5 eV. In five defects' cells, a cutoff of 600 eV or four k-points moved r²SCAN's shifts by at most 0.01 eV, or 2% of their mean size. Between gases, such shifts were within about 5% of those of PySCF with all electrons, though each metal had only two or three gases. No larger cell was tried, and no second code has repeated a film.", "lab_check": "Against hydroxyls' measured O 1s shifts in eight crystalline hydroxides and oxyhydroxides, r²SCAN's were 14% (0.16 eV) off on average, mostly too small, which passes our bar of 25%. LAK's and HSE06's were 12% off. In amorphous InGaZnO₄, ZnGa₂O₄ and ZnAl₂O₄, seven separations of O 1s from a metal's line, less the same in that metal's own oxide, were 92% (0.23 eV) off in r²SCAN, which misses that bar, though the sources themselves scatter by 0.1 to 0.3 eV. The shifts of metal–metal bonds in GaSe and InSe had the right sign and were 33% too small, but are too few for a test. No shift at a vacancy or a hydride was checked.", "series": "XPS shifts: added H atoms in amorphous In–Ga–Zn oxide (In:Ga:Zn = 1:1:4)", "cell": {"name": "cell 2, site 98", "atoms_with_no_defect": "In12 Ga12 Zn48 O84", "side_Å": 12.43, "film's_density_g/cm³": 5.7}, "charge": "−1", "hydrogen_is": "a hydroxyl", "atoms_within_4_Å_of_the_defect_or_described_below,_by_their_numbers_in_this_cell,_xyz_in_Å": "H 156: 0.00 0.00 0.00; O 86: 0.69 0.65 0.22; O 98: -0.97 -1.73 -0.11; O 108: -0.71 0.46 -2.25; Zn 63: 2.35 -0.41 0.64; In 1: 0.04 -1.49 -2.03; Zn 53: -2.23 -0.75 1.00; Zn 41: 0.56 0.50 2.48; In 8: 0.53 2.10 -1.57; O 80: 1.88 -1.63 -1.05; O 132: -1.49 0.65 2.17; O 131: 0.37 -1.52 2.37; O 92: -1.26 2.52 -0.45; Ga 23: 0.11 -2.83 0.94; Zn 31: -2.45 0.92 -1.44; Ga 17: -1.45 2.30 1.35; O 83: 2.46 1.04 2.05; O 106: -3.57 0.31 0.10; O 142: 2.34 1.32 -2.62; Zn 65: 3.27 -0.49 -1.90; Zn 36: 2.89 2.44 0.67; O 138: 1.61 3.61 -0.33; O 81: 1.91 -3.30 1.12; O 91: -3.21 -1.07 -2.13; Zn 26: 4.90 1.39 -0.57", "about_this_form": ["In r²SCAN this form's highest filled level lies over the conduction edge or within 0.3 eV of it, so in a larger cell the band may take its electrons.", "Its H is bonded as at charge +1, and metals nearby trap the two further electrons. Except in Ga-rich films with no In, such forms nearly always lie over their site's form at +1 in HSE06, even with the Fermi level at the conduction edge.", "The film doesn't go back once this defect is undone, so its changes include a lasting rearrangement."], "atoms": [{"line": "O 1s of atom 86", "is": "a hydroxyl's O", "neighbours_(and_how_many_O_each_metal_has)": "Zn at 2.02 Å (4 O), Zn at 2.27 Å (5 O), In at 2.30 Å (6 O); H at 0.972 Å", "from_the_defect_Å": 0.97, "in_the_perfect_film": "Zn at 1.91 Å (4 O), Zn at 1.92 Å (4 O), Zn at 1.94 Å (4 O)", "moved_from_there_Å": 1.01, "initial-state_shift_in_r²SCAN_eV": 0.39, "of_which_the_change_from_the_perfect_film_eV": 0.68, "shift_with_the_hole_eV": {"r²SCAN": 0.93, "LAK": 1.08, "HSE06": 0.92}}, {"line": "Zn 2p of atom 36", "is": "a metal with a share of the trapped electrons", "neighbours": "O at 2.00, 2.01 and 2.03 Å; nearest metal Zn at 2.58 Å", "from_the_defect_Å": 3.85, "in_the_perfect_film": "O at 1.94, 2.01, 2.04 and 2.06 Å; nearest metal Zn at 2.92 Å", "moved_from_there_Å": 0.36, "s_electrons_gained_in_r²SCAN": 0.08, "initial-state_shift_in_r²SCAN_eV": 0.73, "of_which_the_change_from_the_perfect_film_eV": 0.56, "shift_with_the_hole_eV": {"r²SCAN": -0.15, "LAK": -0.22, "HSE06": -0.3}}, {"line": "Zn 2p of atom 26", "is": "a metal with a share of the trapped electrons", "neighbours": "O at 1.96, 2.00 and 2.08 Å; nearest metal Zn at 2.58 Å", "from_the_defect_Å": 5.12, "in_the_perfect_film": "O at 1.91, 1.94, 1.97 and 2.03 Å; nearest metal Zn at 2.63 Å", "moved_from_there_Å": 0.42, "s_electrons_gained_in_r²SCAN": 0.06, "initial-state_shift_in_r²SCAN_eV": 0.8, "of_which_the_change_from_the_perfect_film_eV": 0.69, "shift_with_the_hole_eV": {"r²SCAN": -0.21, "LAK": -0.3, "HSE06": -0.37}}], "other_atoms_within_4_Å": {"columns": "the atom (and its neighbours), its distance from the defect in Å, its initial-state shift in r²SCAN, and the change in that from the perfect film, in eV", "rows": ["O 98 (InGaZn, was InGaZn2) 1.99 0.21 0.24", "O 108 (In2Zn2, was In2Zn) 2.41 -0.18 0.55", "Zn 63 (4 O) 2.47 0.58 0.23", "In 1 (5 O) 2.52 0.00 0.24", "Zn 53 (4 O) 2.55 0.27 0.01", "Zn 41 (5 O, was 4 O) 2.59 -0.16 -0.05", "In 8 (6 O, was 5 O) 2.67 0.15 0.23", "O 80 (InZn3) 2.70 0.01 0.06", "O 132 (GaZn3) 2.71 0.41 -0.12", "O 131 (Ga2Zn) 2.84 -0.02 -0.02", "O 92 (In2GaZn) 2.86 -0.31 0.07", "Ga 23 (5 O) 2.98 0.21 0.08", "Zn 31 (5 O) 2.99 0.03 0.15", "Ga 17 (4 O) 3.04 -0.26 0.03", "O 83 (Zn4, was InZn3) 3.36 -0.24 -0.01", "O 106 (Zn4) 3.58 -0.23 0.01", "O 142 (In2Zn2) 3.75 0.33 0.69", "Zn 65 (4 O) 3.81 0.36 0.19", "O 138 (InZn3) 3.96 0.43 0.16", "O 81 (Ga2Zn2) 3.98 0.12 -0.44", "O 91 (Zn4) 4.00 -0.28 0.22"]}, "initial-state_shifts_in_r²SCAN_of_the_cell's_83_O_other_than_a_hydroxyl's": {"mean_change_from_the_perfect_film_of_the_12_within_4_Å_eV": 0.12, "greatest_eV": {"here": 1.32, "at_the_same_sites_in_the_perfect_film": 1.3}, "number_over_+0.8_eV": {"here": 3, "at_the_same_sites_in_the_perfect_film": 3}}, "rough_addition_to_the_shifts_beside_the_defect_if_it_were_alone,_with_no_background_or_free_carriers,_as_a_point_charge_in_the_film's_calculated_static_permittivity_eV": -0.23, "mean_seconds_for_one_hole_on_16_vCPUs,_with_the_last_two_starting_from_r²SCAN's_orbitals": {"the start in PBEsol": 153, "r²SCAN": 263, "LAK": 268, "HSE06": 2051}, "run_times": ["r²SCAN ground state, with core levels and field gradients, in VASP, 2 runs (156 to 157 atoms): 480 to 633 s each on 16 vCPUs (AMD EPYC).", "single points with a core hole in r²SCAN, then LAK, then HSE06, in VASP, 3 runs (157 atoms): 2,090 to 3,182 s each on 16 vCPUs (AMD EPYC, Intel Xeon).", "LAK ground state, with core levels and field gradients, in VASP (157 atoms): 452 s on 16 vCPUs (AMD EPYC).", "HSE06 ground state, with core levels and field gradients, in VASP (157 atoms): 1,958 s on 16 vCPUs (AMD EPYC)."]}